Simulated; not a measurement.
{"formula": "RhO2", "space_group": "P4_2/mnm", "property": "phonon-limited electrical resistivity", "method": {"name": "An attempt at harmonic phonons and their coupling to the electrons by linear response in r²SCAN, without spin–orbit coupling, and then at the Boltzmann equation, whose result our own script scales to the converged plasma energy", "program": "dft", "known_error": "In our tests it gave 0.35 to 1.6 times the measured resistivities of 37 compounds, and typically 0.85 times."}, "notes": ["The remaining notes are on the crystal's structure and ground state.", "Without a U, r²SCAN can turn an insulating oxide or halide with moments into a metal.", "r²SCAN can give a metal moments that are too large, or that the real one lacks, and can choose the wrong order."], "caution": "Some of these results are doubtful; see the notes after them.", "values": {"resistivity_300K_microohm_cm": null}, "structure": {"cell": {"a": 4.495, "c": 3.089}, "sites": [["Rh", "2a", 0, 0, 0], ["O", "4f", 0.3063, 0.3063, 0]], "relaxed_in": "r²SCAN", "starting_structure": "a measured one from the Crystallography Open Database"}, "ground_state": {"method": "r²SCAN", "program": "dft", "energy_above_hull_meV_per_atom": 0, "magnetic_order": "ferromagnetic", "kind_of_order_is_decided_in_this_method": false}, "notes_on_the_results": {"notes": ["No value is given. The ground state has moments, which a run in PBEsol didn't keep, and this calculation is of the crystal without them.", "The run's numbers follow all the same. They may be far off.", "The DFT code relaxed the crystal again in r²SCAN, where its volume is 0.5% smaller. Linear response gave its harmonic phonons and their coupling to the electrons, on a mesh that stands for a supercell 12 Å wide. The electrons' smearing of 0.4 eV, with which the phonons were calculated, can hide a weak charge-density wave. For the sums over the Fermi surface, the phonons and their coupling were interpolated onto a much denser mesh.", "By the Boltzmann equation, phonons give a perfect crystal 11.0 μΩ cm at 300 K, as the inverse of its mean conductivity. It is 10.1 in the plane of a and b, and 13.3 along c.", "Carriers, in r²SCAN: a plasma energy of 3.69 eV, 0.59 states per eV per atom at the Fermi level, and a root mean square speed of 0.30 × 10⁶ m/s. The plasma energy is a root mean square over directions. It is 3.87 in the plane of a and b, and 3.30 along c.", "Scattering: λ = 0.18, and λ_tr = 0.19 with each collision counted by how much it turns the current. Half of λ_tr comes from phonons under 48.5 meV. The lifetime, by Drude's formula, is 32.9 fs.", "In μΩ cm, the resistivity is 1207 λ_tr over the square of the plasma energy in eV, times 0.68 for how fully 300 K excites the phonons, and times 0.94 for the rest: the current favours the states that scatter least, and the bands change within kT of the Fermi level. With only the temperature and the phonons' excitation changed, as in Ziman's formula, it rises by 0.547% per K at 300 K, and falls to 0.52 μΩ cm at 77 K, where that formula errs high. Half of the resistivity at 77 K comes from phonons under 23.6 meV.", "The mean free path, weighted by the current, is 11.4 nm. A square wire 8 nm wide along a, the best of three directions at right angles, would have 24.5 μΩ cm, if its walls scatter every electron diffusely. Wires in other directions may differ: in our two tests on cubic metals, they gave up to 7% more in NiAl, and about twice as much in ReO₃.", "By Drude's formula, the resistivity is scaled from the plasma energy on the Fermi surface's mesh to the converged one. The mean free path isn't scaled, and its change with the mesh isn't given. With an eighth of the points on the mesh for the Fermi surface, the resistivity comes out within 1%, and the wire's differs by 2%. The full mesh's density of states is within 3% of the converged one. The phonons' own mesh wasn't refined. At q = (0.5, 0, 0), q = (0.5, 0, 0.5), q = (0.5, 0.5, 0) and q = (0.5, 0.5, 0.5) in the reciprocal axes of the cell that is given, where a distortion would double the primitive cell, the phonons are merely interpolated, so an instability there could be missed.", "The remaining notes are on the crystal's structure and ground state.", "The magnetic order is undecided, since the lowest states are too close to rank with confidence.", "The ground state leaves out spin–orbit coupling, which is strong on Rh, and can change or remove the moments, and with them the order and any gap."]}, "run_times": {"this_property": ["r²SCAN single point, 2 runs (6 atoms): 6 s (144 k-points) and 8 s (1,408 k-points) on 4 vCPUs (AMD EPYC).", "r²SCAN relaxation (6 atoms, 588 k-points, 6 steps): 10 s on 4 vCPUs (AMD EPYC).", "r²SCAN DFPT electron–phonon coupling with its ground state, Boltzmann resistivity and Eliashberg equations (6 atoms, 972 k-points, 36-point q-mesh, 18,432-point fine k- and q-mesh): 40 min on 60 vCPUs (Intel Xeon).", "Together these used 40 vCPU-hours."]}}